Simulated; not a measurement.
{"formula": "Y8SnGe5", "space_group": "I-4", "property": "band gap", "method": {"name": "HSE06, without phonons or spin–orbit coupling, but for the values that name the coupling", "program": "dft", "known_error": "In our tests HSE06 closed several narrow gaps, of up to 0.3 eV, and an optical one of 0.75 eV. A zero can also be false where the real crystal has a lower symmetry."}, "values": {"band_gap_eV": 0.0, "band_gap_with_spin_orbit_eV": 0.0}, "structure": {"cell": {"a": 8.949, "c": 8.886}, "sites": [["Y", "8g", 0.0632, 0.1875, 0.3127], ["Y", "8g", 0.0682, 0.3235, 0.9379], ["Sn", "2a", 0, 0, 0], ["Ge", "2c", 0, 0.5, 0.25], ["Ge", "8g", 0.1263, 0.2508, 0.6254]], "relaxed_in": "r²SCAN", "starting_structure": "a calculated one from the Alexandria database"}, "ground_state": {"method": "r²SCAN", "program": "dft", "energy_above_hull_meV_per_atom": 12, "band_gap_eV": 0.0, "band_gap_with_spin_orbit_eV": 0.0, "magnetic_order": "none"}, "notes_on_the_results": {"notes": ["The valence and conduction bands overlap, by at least 0.33 eV.", "When HSE06 is made self-consistent with spin–orbit coupling, any gap is still under 0.05 eV."]}, "run_times": {"this_property": ["HSE06 single point with band energies (14 atoms, 45 k-points, bands at 8 k-points): 49 s on 16 vCPUs (AMD EPYC).", "HSE06+SOC single point with band energies (14 atoms, 45 k-points, bands at 1 k-point): 2.8 min on 32 vCPUs (AMD EPYC).", "Together these used 1.7 vCPU-hours."]}}